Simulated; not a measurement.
{"material": "amorphous SiO₂/largely crystalline HfO₂ with an oxide layer of 50% Ta and 50% Y, at 3.6×10¹⁴ cations/cm²", "family": "thinner and thicker dipole layers between amorphous silica and largely crystalline hafnia", "design": {"dopant": "Y", "codopant": "Ta", "share": 50, "cations": 4}, "added_cations_1e14_per_cm2": {"Ta": 1.81, "Y": 1.81}, "method": "Learned potentials made this structure. NEP89 quenched the two films, and PET-MAD relaxed them, and then, with every mass set to 25 u, melted the middle of the stack at 5000 K, held it at 3200 K for 4.5 ps, cooled it to 1400 K in 9 ps and then to 100 K, and relaxed it. r²SCAN at 500 eV (PAW, Γ point, dipole correction) then relaxed it for up to 12 steps, towards 0.12 eV/Å. Atoms tagged 0 stayed where the potentials put them, and those tagged 2 moved as one body. The undoped stacks' and crystalline oxides' values were calculated beforehand in the DFT code, with the same PAW files. A threshold shift is the vacuum step of a blank, which is the same stack with a layer of HfO₂, less this stack's. The blank's layer has as many cations as this one. What HSE06 adds to the blank is taken from a blank with eight. No cell was tested for whether bonds still join the silica to the hafnia.", "check_against_measurements": "At this dose the method failed its check. With La, Al and Y, mean shifts from the blank were 0.165 V off, where predicting no shift gives 0.166, though the three came out in the measured order. From the stack with no layer, which wasn't the check's zero, they were 0.05 V off. The measured values were interpolated or scaled from other doses, and the other elements and quantities are unchecked at this one. Measured with Ta alone, in other stacks: about +0.1 V from a cap of unknown dose (Sato et al., VLSI Symposium 2008). Measured with Y alone, in other stacks: −0.14 V for 0.1 nm of its oxide, and −0.22 V for 0.7 nm (Zheng et al., IEEE Transactions on Electron Devices, 2022).", "limits": "There is no silicon channel, gate metal or fixed charge, and the layer was put at the interface by hand. The potentials have no explicit long-range electrostatics. PET-MAD's energies favour large dipoles more than r²SCAN's do, so it probably exaggerates differences between layers. The slab's free faces can set its gap. The melt's height is fixed by an assumed volume for each oxide, which the added thickness mostly repeats.", "note": "This is one small glass. Its step scatters from glass to glass by 0.6 to 1.2 V, depending on the layer, so only the mean of many is a prediction. A state's shares are as the DFT code divides it among the atoms, and another division would give other shares.", "zero_of_the_shifts": "The blank only adds HfO₂ to HfO₂, which should shift nothing, yet its vacuum step lies 0.21 ± 0.05 V from that of the stack with no layer, for an unknown cause. So the zero of these shifts is unsure by about that much, and those from the blank were mostly more negative than the measured ones. This layer's mean shift is negative from the blank and positive from the stack with no layer, so the calculation doesn't show which way it moves a threshold.", "threshold_shift_of_all_cells_V": {"mean": -0.13, "standard_error": 0.082, "cells": 127, "mean_from_the_stack_with_no_layer": 0.084}, "r2SCAN": {"vacuum_step_hafnia_less_silica_eV": -1.34, "slab_gap_eV": 4.179, "highest_filled_state_shares": {"Si": 0.03, "O": 0.95, "Hf": 0.01, "Ta": 0.0, "Y": 0.01}, "lowest_empty_state_shares": {"Si": 0.0, "O": 0.45, "Hf": 0.54, "Ta": 0.01, "Y": 0.0}, "threshold_shift_V": -0.372, "largest_force_left_eV_per_angstrom": 0.092, "dopants": {"Ta": {"effective_coordination_number": 4.22, "oxygen_bond_angstrom": 1.88, "share_of_its_oxygens_on_Si": 0.0, "share_of_its_oxygens_on_Hf": 1.0}, "Y": {"effective_coordination_number": 4.32, "oxygen_bond_angstrom": 2.218, "share_of_its_oxygens_on_Si": 0.71, "share_of_its_oxygens_on_Hf": 0.43}}, "Si_O_Si_bridges": 43, "oxygens_on_one_Si": 10, "O_O_bonds": 0}, "structure_from_the_learned_potentials": {"cell_angstrom": [10.5, 10.5, 29.0], "elements": "Si O Si O O O O Si Si Si O Si Si O O O O O Si O O O Si Si O O Si O O Si Si O Si O O O O O Si O O Si O O O O O Si Si O O O O Si Si O O O O O O Si Si O O O O Si O Si O O O Hf Hf O Hf Hf O Hf Hf O O O O O O O O O Hf Hf Hf O O O O O O O Hf Hf Hf Hf O O O O Hf O O O Hf O O Hf O O O O O Hf O O O O O Hf O O O O Hf O Hf Hf Hf Hf O O O O O Hf O O Ta Y Ta O O O Y O O O", "tags": "111110010000110110011101010101100001001110000101001011000001110010111011222111211211211111222111121211121212111112122212112122121112111112111221111111111111", "positions_angstrom": [[6.446, 6.617, 10.092], [9.518, 9.36, 13.378], [1.382, 4.062, 10.889], [1.048, 0.39, 13.02], [7.048, 0.8, 9.781], [4.228, 0.771, 6.4], [3.615, 0.023, 8.755], [0.705, 6.782, 10.4], [8.544, 1.323, 6.516], [1.654, 8.799, 7.021], [7.317, 7.693, 6.498], [6.32, 3.353, 6.553], [8.86, 3.788, 13.901], [6.94, 3.515, 10.333], [10.498, 6.438, 8.942], [7.333, 5.935, 11.257], [8.842, 5.369, 14.166], [3.289, 8.769, 6.852], [4.272, 9.977, 7.37], [6.146, 8.2, 10.214], [7.835, 3.058, 15.02], [7.803, 0.942, 16.409], [1.027, 1.058, 6.232], [6.289, 2.237, 9.596], [3.034, 5.487, 8.417], [4.86, 2.006, 10.344], [7.544, 6.204, 7.14], [0.478, 8.043, 11.309], [8.376, 9.32, 8.381], [4.643, 1.242, 11.755], [7.095, 4.356, 11.72], [3.107, 3.1, 7.527], [0.102, 6.146, 7.362], [7.594, 2.522, 5.968], [7.888, 10.376, 6.101], [8.244, 0.994, 13.298], [9.104, 5.886, 6.833], [1.35, 9.315, 8.562], [1.66, 1.381, 11.912], [9.179, 10.462, 10.796], [0.488, 5.362, 11.199], [2.081, 4.222, 8.062], [1.308, 1.248, 7.837], [0.946, 4.78, 7.054], [2.177, 1.953, 5.454], [3.182, 1.608, 12.324], [8.712, 1.345, 8.161], [5.744, 8.914, 11.624], [7.343, 9.203, 7.101], [6.665, 4.953, 6.56], [5.881, 4.443, 12.763], [1.139, 9.95, 5.974], [4.624, 10.107, 11.479], [3.436, 5.711, 9.978], [8.544, 0.18, 9.285], [5.803, 9.532, 7.492], [6.145, 2.661, 8.031], [0.892, 7.412, 6.712], [7.179, 6.339, 8.719], [8.41, 3.652, 12.364], [1.256, 3.635, 9.329], [8.53, 10.224, 12.358], [2.012, 0.276, 8.949], [4.918, 3.121, 5.716], [2.966, 4.507, 10.981], [10.025, 1.533, 5.872], [1.654, 0.629, 10.464], [0.334, 9.929, 14.138], [4.987, 5.908, 10.138], [3.613, 2.255, 6.226], [2.448, 6.968, 10.359], [7.17, 9.364, 12.197], [2.097, 9.628, 21.698], [9.103, 7.956, 22.828], [0.364, 5.52, 21.219], [6.858, 7.129, 15.162], [9.198, 2.562, 20.562], [6.658, 1.33, 14.582], [9.112, 4.53, 21.725], [7.529, 4.221, 18.237], [7.481, 0.392, 18.349], [7.354, 6.712, 22.956], [3.822, 5.585, 15.556], [8.62, 2.455, 18.402], [5.601, 1.564, 22.402], [0.113, 0.221, 15.608], [7.406, 8.962, 19.424], [0.255, 6.248, 19.186], [2.265, 5.979, 17.488], [5.916, 4.14, 17.261], [3.844, 0.229, 22.235], [7.345, 0.228, 22.246], [5.6, 7.965, 22.821], [3.782, 8.76, 19.22], [3.836, 3.665, 20.174], [0.385, 6.161, 15.823], [3.747, 1.255, 20.477], [3.856, 9.151, 23.538], [4.895, 1.564, 15.834], [9.104, 1.56, 22.418], [0.895, 10.085, 17.612], [2.245, 7.047, 15.436], [5.574, 7.982, 19.13], [3.864, 5.523, 21.218], [3.958, 6.163, 19.301], [2.103, 1.564, 22.4], [9.425, 10.263, 18.289], [2.092, 7.058, 21.021], [0.477, 4.964, 17.518], [5.662, 1.719, 18.667], [8.921, 5.034, 17.044], [3.352, 3.357, 17.544], [2.097, 2.634, 20.722], [5.614, 4.537, 21.715], [7.504, 1.07, 20.394], [0.343, 0.226, 22.245], [5.594, 7.057, 21.015], [3.853, 6.71, 22.958], [7.371, 6.002, 19.249], [0.349, 9.146, 23.546], [9.044, 7.804, 17.261], [9.527, 2.066, 16.042], [7.343, 9.149, 23.546], [2.541, 0.686, 17.714], [2.113, 4.534, 21.716], [0.354, 6.706, 22.965], [7.298, 3.602, 20.209], [7.369, 5.521, 21.218], [0.398, 3.74, 19.978], [5.92, 9.61, 17.547], [6.3, 9.862, 14.785], [5.602, 9.629, 21.686], [4.268, 5.226, 17.427], [0.718, 8.9, 19.297], [8.788, 6.547, 15.716], [9.263, 8.18, 19.158], [5.483, 2.583, 20.654], [2.1, 7.96, 22.826], [0.947, 2.816, 11.801], [10.183, 3.003, 14.402], [0.388, 1.287, 20.459], [9.106, 7.053, 21.02], [9.097, 9.624, 21.7], [2.251, 7.545, 18.956], [2.699, 6.594, 13.504], [0.407, 3.049, 17.083], [5.745, 8.531, 15.927], [4.94, 6.069, 13.726], [4.132, 1.706, 17.471], [4.869, 7.844, 12.461], [5.437, 7.028, 17.397], [1.798, 8.447, 17.031], [2.454, 8.304, 12.318], [1.356, 8.692, 14.328], [4.045, 8.225, 15.322], [5.662, 1.592, 12.906]]}, "structure_after_r2SCAN": {"cell_angstrom": [10.5, 10.5, 29.0], "elements": "Si O Si O O O O Si Si Si O Si Si O O O O O Si O O O Si Si O O Si O O Si Si O Si O O O O O Si O O Si O O O O O Si Si O O O O Si Si O O O O O O Si Si O O O O Si O Si O O O Hf Hf O Hf Hf O Hf Hf O O O O O O O O O Hf Hf Hf O O O O O O O Hf Hf Hf Hf O O O O Hf O O O Hf O O Hf O O O O O Hf O O O O O Hf O O O O Hf O Hf Hf Hf Hf O O O O O Hf O O Ta Y Ta O O O Y O O O", "tags": "111110010000110110011101010101100001001110000101001011000001110010111011222111211211211111222111121211121212111112122212112122121112111112111221111111111111", "positions_angstrom": [[6.469, 6.667, 10.086], [9.57, 9.378, 13.409], [1.41, 4.129, 10.89], [1.012, 0.493, 12.964], [7.062, 0.816, 9.801], [4.228, 0.771, 6.4], [3.615, 0.023, 8.755], [0.716, 6.836, 10.383], [8.544, 1.323, 6.516], [1.654, 8.799, 7.021], [7.317, 7.693, 6.498], [6.32, 3.353, 6.553], [8.992, 3.844, 13.798], [7.005, 3.549, 10.273], [10.498, 6.438, 8.942], [7.351, 5.98, 11.253], [8.966, 5.432, 14.003], [3.289, 8.769, 6.852], [4.272, 9.977, 7.37], [6.222, 8.259, 10.156], [7.974, 3.138, 14.933], [7.963, 0.988, 16.262], [1.027, 1.058, 6.232], [6.319, 2.262, 9.589], [3.034, 5.487, 8.417], [4.876, 2.081, 10.319], [7.544, 6.204, 7.14], [0.514, 8.118, 11.272], [8.376, 9.32, 8.381], [4.692, 1.297, 11.723], [7.187, 4.37, 11.664], [3.107, 3.1, 7.527], [0.102, 6.146, 7.362], [7.594, 2.522, 5.968], [7.888, 10.376, 6.101], [8.362, 1.055, 13.204], [9.104, 5.886, 6.833], [1.35, 9.315, 8.562], [1.706, 1.446, 11.891], [9.241, 10.469, 10.759], [0.522, 5.428, 11.206], [2.081, 4.222, 8.062], [1.308, 1.248, 7.837], [0.946, 4.78, 7.054], [2.177, 1.953, 5.454], [3.23, 1.611, 12.329], [8.712, 1.345, 8.161], [5.828, 8.992, 11.558], [7.343, 9.203, 7.101], [6.665, 4.953, 6.56], [5.989, 4.404, 12.718], [1.139, 9.95, 5.974], [4.702, 10.174, 11.411], [3.446, 5.764, 9.958], [8.544, 0.18, 9.285], [5.803, 9.532, 7.492], [6.145, 2.661, 8.031], [0.892, 7.412, 6.712], [7.179, 6.339, 8.719], [8.528, 3.681, 12.263], [1.273, 3.661, 9.344], [8.619, 10.24, 12.326], [2.012, 0.276, 8.949], [4.918, 3.121, 5.716], [2.991, 4.575, 10.978], [10.025, 1.533, 5.872], [1.696, 0.66, 10.463], [0.41, 10.005, 14.1], [4.991, 5.996, 10.154], [3.613, 2.255, 6.226], [2.455, 7.028, 10.295], [7.26, 9.389, 12.151], [2.303, 9.67, 21.496], [9.309, 7.998, 22.627], [0.57, 5.562, 21.018], [7.006, 7.227, 14.956], [9.402, 2.616, 20.371], [6.788, 1.415, 14.487], [9.318, 4.572, 21.524], [7.724, 4.315, 18.012], [7.625, 0.438, 18.179], [7.56, 6.754, 22.755], [3.979, 5.677, 15.36], [8.82, 2.543, 18.164], [5.807, 1.606, 22.201], [0.244, 0.295, 15.564], [7.562, 9.022, 19.287], [0.456, 6.26, 18.99], [2.436, 6.109, 17.259], [6.079, 4.211, 17.098], [4.05, 0.271, 22.034], [7.551, 0.27, 22.045], [5.806, 8.007, 22.62], [3.966, 8.813, 19.067], [4.051, 3.703, 19.987], [0.536, 6.32, 15.581], [3.968, 1.296, 20.28], [4.061, 9.193, 23.337], [5.013, 1.616, 15.713], [9.31, 1.602, 22.217], [1.05, 10.193, 17.549], [2.406, 7.177, 15.275], [5.755, 8.033, 18.938], [4.07, 5.565, 21.017], [4.128, 6.205, 19.1], [2.308, 1.606, 22.199], [9.563, 10.311, 18.175], [2.298, 7.1, 20.82], [0.627, 5.11, 17.258], [5.86, 1.797, 18.484], [9.08, 5.16, 16.801], [3.5, 3.461, 17.37], [2.304, 2.674, 20.525], [5.82, 4.579, 21.514], [7.69, 1.147, 20.206], [0.548, 0.268, 22.044], [5.8, 7.099, 20.814], [4.059, 6.752, 22.758], [7.564, 6.075, 19.05], [0.555, 9.188, 23.345], [9.189, 7.855, 17.104], [9.677, 2.167, 15.976], [7.549, 9.191, 23.345], [2.687, 0.809, 17.637], [2.319, 4.576, 21.515], [0.56, 6.748, 22.764], [7.518, 3.67, 19.99], [7.574, 5.563, 21.016], [0.594, 3.754, 19.85], [6.101, 9.647, 17.384], [6.445, 9.952, 14.645], [5.808, 9.671, 21.485], [4.432, 5.304, 17.219], [0.879, 8.936, 19.173], [8.968, 6.712, 15.458], [9.41, 8.251, 18.995], [5.71, 2.636, 20.47], [2.305, 8.002, 22.625], [1.01, 2.882, 11.802], [10.318, 3.08, 14.317], [0.591, 1.3, 20.244], [9.312, 7.095, 20.819], [9.303, 9.666, 21.499], [2.428, 7.62, 18.772], [2.787, 6.708, 13.344], [0.597, 3.184, 16.944], [5.888, 8.595, 15.741], [5.021, 6.092, 13.522], [4.28, 1.809, 17.353], [4.946, 7.93, 12.378], [5.6, 7.093, 17.197], [1.95, 8.588, 16.9], [2.54, 8.43, 12.188], [1.494, 8.818, 14.216], [4.171, 8.346, 15.16], [5.756, 1.642, 12.828]]}, "run_times": ["melt and quench of 2 cells with the learned potential PET-MAD, 64 runs (156 atoms): 2,221 to 5,518 s each on 4 vCPUs (AMD EPYC, Intel Xeon).", "r²SCAN relaxation, 127 runs (156 atoms): 96 to 543 s each on 16 vCPUs (AMD EPYC, Intel Xeon).", "HSE06 single point, 4 runs (156 atoms): 345 to 803 s each on 16 vCPUs (AMD EPYC, Intel Xeon)."]}